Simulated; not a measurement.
{"formula": "Cu3(TeO3)2Br2", "space_group": "C2/m", "property": "one free layer's structure and bands, and the energy to peel it off the crystal", "method": {"name": "r²SCAN+rVV10, with HSE06 for the gap that is marked so", "program": "dft", "known_error": "Layers with moments or a Hubbard U are all but untested against measurement, and in our tests of r²SCAN+rVV10 on others its exfoliation energies lay within the wide scatter of measurements for three crystals and 35% under the one measurement for a fourth, the gaps of 11 monolayers were on average a fifth narrower than tunnelling spectra give on a substrate (which itself narrows them), and the ionisation energies of three dichalcogenides were within 0.15 eV of the usual values on a substrate, so that with the narrow gaps their affinities came out 0.4 to 0.6 eV too large, while wide-gap BN's ionisation energy was 1.5 eV too small. Those tests were all without HSE06."}, "notes": ["The gap is called direct or indirect in the zone of the layer's magnetic cell.", "X lies along the layer's a, and Y along its b.", "The layer's other figures leave out spin–orbit coupling.", "The free layer keeps the order of spins that it has within the crystal, and no other was tried.", "The shortest contact between the crystal's layers is Te–Br.", "The layer was relaxed with about 14 Å of vacuum between its images, keeping its symmetry, and wasn't tested for distortions or unstable vibrations. Its cell is converged to about 0.3% by its stress, with any steps made between relaxations in fixed cells.", "The space group and the ground state are the bulk crystal's, as are the sizes of the errors in the later notes, though their warnings about the method hold for the layer too.", "The remaining notes are on the crystal's structure and ground state.", "r²SCAN binds monovalent Cu in oxides too weakly against divalent Cu and the metal, by about 0.1 eV for each Cu atom in our test against measurement. So it makes Cu₂O unstable against CuO and Cu, though the real one is stable. r²SCAN binds monovalent Cu in halides too weakly against divalent Cu and the metal, by 0.3 to 0.5 eV for each Cu atom in our tests against measurement. So it makes the real CuCl, CuBr and CuI unstable, and halides with less Cu too stable.", "Without a U, the gap in r²SCAN+rVV10 of a compound with moments on an open d shell can be several times too narrow.", "r²SCAN+rVV10 can choose the wrong magnetic order, or give one to a crystal that really has none."], "caution": "Some of these results are doubtful; see the notes after them.", "structure": {"free_layer": {"layer_group_in_its_standard_setting": "c2/m11", "cell": {"a": 6.248, "b": 9.247, "gamma": 90.0}, "columns": ["element", "x", "y", "height_Å", "moment_within_its_sphere_μB"], "atoms": [["Cu", 0.0, 0.6272, -1.042, 0.62], ["Cu", 0.5, 0.1272, -1.042, -0.62], ["Cu", 0.0, 0.0, 0.0, 0.58], ["Cu", 0.5, 0.5, 0.0, -0.58], ["Cu", 0.0, 0.3728, 1.042, 0.62], ["Cu", 0.5, 0.8728, 1.042, -0.62], ["Te", 0.0, 0.2327, -2.051, 0.0], ["Te", 0.5, 0.7327, -2.051, 0.0], ["Te", 0.0, 0.7673, 2.051, 0.0], ["Te", 0.5, 0.2673, 2.051, 0.0], ["Br", 0.0, 0.8006, -2.865, 0.05], ["Br", 0.5, 0.3006, -2.865, -0.05], ["Br", 0.0, 0.1994, 2.865, 0.05], ["Br", 0.5, 0.6994, 2.865, -0.05], ["O", 0.1958, 0.1183, -1.022, -0.01], ["O", 0.3042, 0.6183, -1.022, 0.01], ["O", 0.6958, 0.6183, -1.022, 0.01], ["O", 0.8042, 0.1183, -1.022, -0.01], ["O", 0.0, 0.3955, -0.991, 0.05], ["O", 0.5, 0.8955, -0.991, -0.05], ["O", 0.0, 0.6045, 0.991, 0.05], ["O", 0.5, 0.1045, 0.991, -0.05], ["O", 0.1958, 0.8817, 1.022, -0.01], ["O", 0.3042, 0.3817, 1.022, 0.01], ["O", 0.6958, 0.3817, 1.022, 0.01], ["O", 0.8042, 0.8817, 1.022, -0.01]], "relaxed_in": "r²SCAN+rVV10"}, "bulk_crystal": {"cell": {"a": 9.304, "b": 6.239, "c": 8.133, "beta": 107.83}, "sites": [["Cu", "2a", 0, 0, 0], ["Cu", "4i", 0.4119, 0, 0.1358], ["Te", "4i", 0.1621, 0, 0.7361], ["Br", "4i", 0.2899, 0, 0.3623], ["O", "4i", 0.3611, 0, 0.8715], ["O", "8j", 0.0836, 0.1961, 0.869]], "relaxed_in": "r²SCAN+rVV10", "starting_structure": "a measured one from the Crystallography Open Database"}}, "values": {"exfoliation_energy_meV_per_Å2": 17.0, "exfoliation_energy_meV_per_atom": 38, "layer_band_gap_eV": 1.04, "layer_gap_is_direct": null, "layer_least_direct_gap_eV": 1.07, "layer_least_direct_gap_at": "Y", "layer_band_gap_hse06_eV": 3.09, "layer_band_gap_with_spin_orbit_eV": 1.02, "layer_ionisation_energy_eV": 6.02, "layer_electron_affinity_eV": 4.98, "layer_magnetic_order": "antiferromagnetic", "layer_thickness_between_outermost_nuclei_Å": 5.73, "layer_strain_when_freed_percent": {"least": -0.6, "greatest": 0.1}, "layer_spacing_in_the_crystal_Å": 7.74, "shortest_contact_between_layers_Å": 3.59}, "ground_state": {"method": "r²SCAN+rVV10", "program": "dft", "energy_above_hull_meV_per_atom": 6, "magnetic_order": "antiferromagnetic"}, "notes_on_the_results": {"notes": ["The layer's gap comes out indirect, with its valence top at X and its conduction bottom at Y, but by under 0.1 eV, too little for the method to settle.", "In HSE06, by the DFT code, at the same positions and without spin–orbit coupling, the layer's gap is 3.09 eV. The crystal's gap in HSE06 is 3.05 eV.", "In the DFT code's r²SCAN+rVV10, the layer's gap is 1.02 eV with spin–orbit coupling and 1.04 eV without. The run with the coupling was started with the spins along the layer's normal.", "The cell given is the layer's magnetic one, with 2 times the area of its chemical cell."]}, "run_times": {"this_property": ["r²SCAN+rVV10 single point, 9 runs (26 atoms, spin-polarised): from 12 s to 22 s (both of those: 48 k-points) on 16 vCPUs (AMD EPYC), summing to 2.5 min.", "r²SCAN+rVV10 relaxation in a fixed cell, 4 runs (26 atoms, 12 k-points, spin-polarised, cell with vacuum): from 21 s (5 steps) to 26 s (7 steps) on 16 vCPUs (AMD EPYC), summing to 91 s.", "r²SCAN+rVV10 single point with band energies, 7 runs (26 atoms, spin-polarised, cell with vacuum): from 23 s (12 k-points, bands at 10 k-points) to 78 s (12 k-points, bands at 46 k-points) on 16 vCPUs (AMD EPYC), summing to 5.5 min.", "HSE06 single point with band energies (26 atoms, 6 k-points, bands at 4 k-points, spin-polarised, cell with vacuum): 66 s on 32 vCPUs (AMD EPYC).", "HSE06 single point with band energies (26 atoms, 18 k-points, bands at 6 k-points, spin-polarised): 82 s on 16 vCPUs (AMD EPYC).", "r²SCAN+rVV10+SOC single point with band energies (26 atoms, 8 k-points, bands at 12 k-points, cell with vacuum): 7.2 min on 16 vCPUs (AMD EPYC).", "Together these used 5.4 vCPU-hours."]}}